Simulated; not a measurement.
{"step": "a step that breaks O112–Al183, Al196–Cl243, O219–H244 and Al239–Cl243 and forms Ge6–Cl243, Ge6–H244 and Al176–O219, which the search gave in place of Ge• + HCl → Ge–Cl + H", "site": "a dangling bond on Ge, backed by three Ge", "place": "0.6 Å into the Ge from interface 2, the lower (001) face of Ge under Al₂O₃", "stack": "Al₂O₃ on Ge(001)", "model": "The clean cell has 242 atoms and is 11.4 × 11.4 Å in the plane. It repeats 17 Å of Ge and 13 Å of amorphous Al₂O₃, with no vacuum. The cell is a periodic stack of 17 Å of Ge(001), at its own r²SCAN lattice in the plane, and 13 Å of amorphous Al₂O₃, of about 3.1 g/cm³. The channel's two faces have 25 Ge–O and 4 Ge–H bonds, and 2 Ge–Ge between their own atoms. The film has just enough oxygen to close every shell. The learned potentials NEP89 and PET-MAD melted the film and cooled it over about 140 ps, with restraints that kept the faces' chosen bonds, the layers and a small dipole, and kept it from crystallising. It was chosen from several such quenches for a clean gap and a weak field in the channel, in r²SCAN. r²SCAN made and undid 12 defects in it, to let it settle, and relaxed its atoms and its period. A real interface has many local structures, and this is only one model. ", "method": "Plane-wave PAW DFT in our DFT code, with waves that fade out about a cutoff of 510 eV and end at 561, the one k-point (¼, ¼, ¼) and 0.01 eV of Gaussian smearing. A model of springs sketched routes for this step, with its possible partners and the sides from which they meet. PET-MAD and another learned potential followed those, and proposed 4 routes. The meta-GGA r²SCAN took a single point at each one's top, and relaxed the ends of each, with all atoms free in a fixed lattice. It ran a climbing-image nudged elastic band of five inner images on 1 of them. That path dipped under an end, so it was run again from the dip. The screened hybrid HSE06 then relaxed that route's ends and band again. The values in the double range-separated hybrid HISS and the long-range corrected hybrid LC-ωPBE are single points on HSE06's structures. The values in r²SCAN+rVV10 and the GGA RPBE are single points on r²SCAN's structures. The periodic images of each stage's fitted dipole are removed by this study's own model of layered dielectrics. Every functional's start, top and end were solved with a search for lower electronic states. This is one step at one site of one model, and another mechanism can be lower. The energies have no vibrations, tunnelling or temperature.", "known_errors": "Against 10 measured activation energies of H₂'s reaction with dangling bonds and of the H's loss, with zero-point terms, HSE06 was 0.35 eV off on average (16% of their size). That missed our marks, but beat predicting no change between like cases. The others' mean misses were: HISS 0.36 eV (17%), r²SCAN 0.39 eV (18%). At the Si and Ge of a channel, its barriers counted from H₂ in the gas were on average 0.33 eV too low (21%), and its energies to free an H atom 0.48 eV too high (18%). Some of the measured barriers count from H₂ dissolved in the oxide, which could move that first error by 0.1 eV (6%) either way. Those are all in Si, SiGe, SiC or SiO₂, and no other material's, passivant's or step's energy was checked. In 162 cases drawn at random, a wider search from another seed found a top over 0.1 eV lower in r²SCAN for 11, by up to 1.05 eV (65% of its barrier). In 124 cases, VASP's r²SCAN barrier on the same structures differed by 0.01 eV on average (0.9%). A site alone was relaxed once from the clean stack's structure, with no search for lower forms. ", "notes": ["The path was begun for the named step, so a more direct one between these ends can be much lower.", "In HSE06 and r²SCAN the step between the relaxed ends differs from its name, as Cl243–H244 is parted at both ends.", "In HSE06 and r²SCAN the H that is given off ends bonded to Ge6, and not as a free atom.", "In r²SCAN the path passes a well of at least 0.26 eV, so it is more than one step, and only one of its tops was climbed."], "conventions": "The reaction energy is the end's less the start's. Each is this route's own local minimum, with the reactants or the products side by side, and their lowest form can lie well under it. Atoms keep their numbers in the clean stack, but for added ones and the site's own H, which follow those, and z runs across the layers. Each near atom is given in one periodic image, so a bond may cross the cell's edge. An IAO charge is an atom's charge in our DFT code's intrinsic atomic orbitals.", "bonds_in_HSE06": {"broken": ["O112–Al183", "Al196–Cl243", "O219–H244", "Al239–Cl243"], "formed": ["Ge6–Cl243", "Ge6–H244", "Al176–O219"]}, "barrier_eV": {"HSE06": 2.86, "HISS": 2.96, "LC-ωPBE": 2.83, "r²SCAN": 2.81, "r²SCAN+rVV10": 2.84, "RPBE": 2.73}, "reverse_barrier_eV": {"HSE06": 0.76, "HISS": 0.79, "LC-ωPBE": 0.74, "r²SCAN": 0.79, "r²SCAN+rVV10": 0.8, "RPBE": 0.77}, "reaction_energy_eV": {"HSE06": 2.1, "HISS": 2.17, "LC-ωPBE": 2.09, "r²SCAN": 2.02, "r²SCAN+rVV10": 2.04, "RPBE": 1.96}, "eV over the neutral dangling bond alone and HCl in the gas": {"start": {"HSE06": -1.07, "HISS": -1.25, "LC-ωPBE": -1.21, "r²SCAN": -1.34, "r²SCAN+rVV10": -1.69, "RPBE": -0.27}, "top": {"HSE06": 1.79, "HISS": 1.71, "LC-ωPBE": 1.62, "r²SCAN": 1.47, "r²SCAN+rVV10": 1.15, "RPBE": 2.46}, "end": {"HSE06": 1.03, "HISS": 0.91, "LC-ωPBE": 0.89, "r²SCAN": 0.68, "r²SCAN+rVV10": 0.35, "RPBE": 1.69}}, "eV over the neutral passivated site alone and a free H atom": {"start": {"HSE06": -3.05, "HISS": -3.08, "LC-ωPBE": -2.9, "r²SCAN": -3.2, "r²SCAN+rVV10": -3.29, "RPBE": -2.89}, "top": {"HSE06": -0.19, "HISS": -0.12, "LC-ωPBE": -0.07, "r²SCAN": -0.39, "r²SCAN+rVV10": -0.46, "RPBE": -0.16}, "end": {"HSE06": -0.95, "HISS": -0.91, "LC-ωPBE": -0.81, "r²SCAN": -1.18, "r²SCAN+rVV10": -1.25, "RPBE": -0.93}}, "reaction_energy_between_the_separated_parts_eV": {"HSE06": 1.98, "HISS": 1.83, "LC-ωPBE": 1.69, "r²SCAN": 1.86, "r²SCAN+rVV10": 1.6, "RPBE": 2.62}, "agreement_of_the_functionals": {"spread_of_the_barrier": "0.23 eV, or 8% of HSE06's barrier", "all_give_the_reaction_energy_one_sign": true}, "paths": {"HSE06": {"distance_along_it_angstrom": [0.0, 1.71, 3.37, 4.48, 5.68, 7.32, 8.47], "uncorrected_energy_eV": [0.0, 0.72, 0.73, 0.6, 1.16, 2.86, 2.1], "lengths_angstrom": {"Ge6–Cl243": [4.33, 3.11, 2.23, 2.23, 2.52, 2.61, 2.21], "Ge6–H244": [3.34, 3.3, 3.69, 3.63, 3.1, 1.63, 1.52], "O112–Al183": [1.9, 2.58, 3.25, 3.29, 3.2, 3.23, 3.2], "Al176–O219": [2.8, 2.88, 2.83, 2.52, 2.1, 1.9, 1.91], "Al196–Cl243": [2.46, 3.64, 4.51, 5.07, 5.13, 5.16, 5.48], "O219–H244": [0.97, 0.98, 0.97, 0.97, 1.09, 2.59, 2.85], "Al239–Cl243": [2.52, 3.38, 4.03, 4.27, 4.25, 4.27, 4.47], "Cl243–H244": [2.28, 2.04, 1.9, 1.88, 1.68, 1.76, 2.82]}}, "r²SCAN": {"distance_along_it_angstrom": [0.0, 1.47, 3.02, 4.48, 5.74, 7.19, 8.46], "uncorrected_energy_eV": [0.0, 0.7, 0.9, 0.65, 1.57, 2.81, 2.03], "lengths_angstrom": {"Ge6–Cl243": [4.29, 3.27, 2.27, 2.24, 2.59, 2.67, 2.28], "Ge6–H244": [3.29, 3.27, 3.54, 3.64, 2.97, 1.63, 1.51], "O112–Al183": [1.91, 2.41, 3.14, 3.23, 3.2, 3.21, 3.15], "Al176–O219": [2.8, 2.88, 2.87, 2.37, 2.02, 1.9, 1.92], "Al196–Cl243": [2.44, 3.42, 4.33, 5.08, 5.04, 5.12, 5.8], "O219–H244": [0.97, 0.98, 0.97, 0.98, 1.28, 2.57, 2.62], "Al239–Cl243": [2.55, 3.25, 3.91, 4.29, 4.21, 4.25, 4.67], "Cl243–H244": [2.27, 2.02, 1.88, 1.92, 1.52, 1.72, 2.79]}}}, "hydrogen's_vibrations_in_r²SCAN": {"moving_atoms_with_all_others_held": ["H244"], "harmonic_modes_per_cm": {"start": [535, 893, 3538], "top": ["811i", 477, 1492], "end": [490, 716, 2152]}, "zero_point_energy_to_add_eV": {"barrier": {"H": -0.186, "D": -0.131}, "reverse_barrier": {"H": -0.086, "D": -0.061}, "reaction_energy": {"H": -0.1, "D": -0.071}}}, "rates": {"about": "Estimates as (kT/h) exp(−barrier/kT), with any zero-point term above, and with no entropy or tunnelling. They are for atoms that already lie as at that end, so the supply of a reactant isn't in them. A barrier under 0.15 eV has none, nor has a path with no top between its ends, or an end that is held or that lies over a dip. The isotope ratio is from the harmonic partition functions of the modes above. An error of 0.1 eV is a factor of 18 at 125 °C, and of 6 at 400 °C.", "forward at 125 °C": {"log10_per_second": {"HSE06": -20.9, "HISS": -22.2, "LC-ωPBE": -20.5, "r²SCAN": -20.3, "r²SCAN+rVV10": -20.7, "RPBE": -19.3}, "spread_in_decades": 2.9, "rate_over_that_with_D_for_every_moving_H": 5.0}, "forward at 400 °C": {"log10_per_second": {"HSE06": -6.9, "HISS": -7.6, "LC-ωPBE": -6.6, "r²SCAN": -6.5, "r²SCAN+rVV10": -6.7, "RPBE": -5.9}, "spread_in_decades": 1.7, "rate_over_that_with_D_for_every_moving_H": 2.7}, "reverse at 125 °C": {"log10_per_second": {"HSE06": 4.4, "HISS": 4.0, "LC-ωPBE": 4.6, "r²SCAN": 4.0, "r²SCAN+rVV10": 3.9, "RPBE": 4.3}, "spread_in_decades": 0.7, "rate_over_that_with_D_for_every_moving_H": 2.3}, "reverse at 400 °C": {"log10_per_second": {"HSE06": 8.1, "HISS": 7.9, "LC-ωPBE": 8.3, "r²SCAN": 7.9, "r²SCAN+rVV10": 7.8, "RPBE": 8.0}, "spread_in_decades": 0.5, "rate_over_that_with_D_for_every_moving_H": 1.8}}, "electrons_in_HSE06": {"gap of Ge, eV": 0.67, "start": {"iao_charges": {"Cl243": -0.31, "H244": 0.4, "Ge6": 0.1}, "hirshfeld_spins": {"Ge6": 0.47, "Ge16": 0.08}, "localised orbitals over the valence edge of Ge": [{"eV": -0.63, "spin": "up", "filling": 1.0, "largest_shares": {"Ge6": 0.28, "Ge16": 0.07, "Ge24": 0.05, "Ge9": 0.04}}, {"eV": 0.49, "spin": "down", "filling": 0.0, "largest_shares": {"Ge6": 0.29, "Ge16": 0.07, "Ge3": 0.05, "Ge9": 0.05}}]}, "top": {"iao_charges": {"Cl243": -0.13, "H244": 0.1, "Ge6": 0.14}, "hirshfeld_spins": {"Cl243": 0.39, "Ge6": 0.17, "Ge9": 0.11, "H244": 0.1}, "localised orbitals over the valence edge of Ge": [{"eV": 0.42, "spin": "down", "filling": 0.0, "largest_shares": {"Cl243": 0.31, "H244": 0.15, "Ge6": 0.12, "Ge9": 0.11}}]}, "end": {"iao_charges": {"Cl243": -0.2, "H244": 0.0, "Ge6": 0.29}, "hirshfeld_spins": {"Ge9": 0.34, "Ge6": 0.09, "Cl243": 0.07}, "localised orbitals over the valence edge of Ge": [{"eV": 0.47, "spin": "down", "filling": 0.0, "largest_shares": {"Ge9": 0.28, "Ge6": 0.07, "Cl243": 0.06, "H244": 0.05}}]}}, "ends_in_HSE06": {"start": [{"atom": "Cl243", "bonds_angstrom": {"Al196": 2.457, "Al239": 2.521}, "bond_angles_degrees": [105.0]}, {"atom": "H244", "bonds_angstrom": {"O219": 0.966}}, {"atom": "Ge6", "bonds_angstrom": {"Ge9": 2.461, "Ge16": 2.472, "Ge3": 2.49}, "bond_angles_degrees": [103.3, 103.9, 105.2]}], "end": [{"atom": "Cl243", "bonds_angstrom": {"Ge6": 2.211}}, {"atom": "H244", "bonds_angstrom": {"Ge6": 1.523}}, {"atom": "Ge6", "bonds_angstrom": {"H244": 1.523, "Cl243": 2.211, "Ge16": 2.441, "Ge3": 2.501, "Ge9": 2.749}}]}, "near_atoms_in_HSE06_angstrom": {"start": {"H244": [-1.06, 0.07, -1.77], "Ge6": [0.63, 0.48, 1.09], "Cl243": [-3.16, -0.16, -0.91], "O219": [-0.43, -0.28, -2.42], "O137": [2.13, 0.39, -1.38], "O115": [-1.3, -2.42, 0.12], "Al197": [1.37, -0.87, -2.36], "Al176": [-0.82, -2.88, -1.48], "Ge16": [-1.22, 1.42, 2.43], "Ge9": [1.52, -1.38, 2.43], "O224": [0.83, -2.51, -1.94], "Ge3": [2.42, 2.21, 1.24], "Al158": [2.51, 2.1, -2.12], "O113": [2.98, 2.55, -0.38], "O230": [1.07, 2.19, -3.29], "Ge7": [-2.62, 3.05, 1.21], "O117": [-3.06, 2.63, -0.5], "Al143": [-0.96, -0.36, -4.15], "Al183": [3.9, -0.28, -1.62], "O135": [-2.3, -2.72, -2.5], "O139": [-0.31, 3.96, -1.74], "O138": [-1.97, 2.75, -3.02], "Al148": [-2.06, 3.76, -1.48], "O109": [-1.53, 4.33, 0.5], "O124": [-2.7, -0.11, -3.83], "Al196": [-3.54, -1.52, -2.92], "Al239": [-4.7, 1.82, -1.16], "O166": [-5.2, -1.88, -2.55], "O112": [5.44, 0.43, -0.76]}, "top, those over 0.1 Å from the start": {"H244": [0.0, 0.0, 0.0], "Ge6": [0.68, 0.44, 1.41], "Cl243": [-0.44, 1.58, -0.66], "O219": [-0.56, -0.84, -2.39], "O137": [2.1, 0.22, -1.52], "O115": [-1.4, -2.25, 0.02], "Al197": [1.25, -1.02, -2.45], "Al176": [-0.88, -2.57, -1.65], "Ge16": [-1.17, 1.47, 2.58], "Ge9": [1.76, -1.46, 2.48], "O224": [0.93, -2.69, -1.92], "Al158": [2.43, 1.99, -2.09], "O113": [2.83, 2.48, -0.38], "O117": [-3.12, 2.75, -0.47], "Al143": [-1.08, -0.45, -4.03], "Al183": [3.79, -0.49, -1.77], "O135": [-2.52, -2.69, -2.49], "O139": [-0.35, 4.14, -1.79], "O124": [-2.85, -0.13, -3.74], "Al196": [-3.71, -1.59, -3.08], "Al239": [-4.66, 2.01, -1.1], "O166": [-5.36, -1.85, -2.58], "O112": [6.62, 0.38, -0.49]}, "end, those over 0.1 Å from the start": {"H244": [0.33, -0.81, 0.33], "Cl243": [-0.22, 1.8, -0.56], "O219": [-0.57, -0.8, -2.37], "O137": [2.11, 0.25, -1.51], "O115": [-1.43, -2.25, 0.01], "Al197": [1.24, -0.99, -2.44], "Al176": [-0.9, -2.54, -1.66], "Ge16": [-1.17, 1.39, 2.53], "Ge9": [1.8, -1.42, 2.57], "O224": [0.92, -2.67, -1.93], "Ge3": [2.5, 2.08, 1.26], "Al158": [2.44, 2.02, -2.08], "O113": [2.94, 2.45, -0.38], "Ge7": [-2.52, 3.03, 1.21], "Al143": [-1.08, -0.42, -4.02], "Al183": [3.79, -0.47, -1.77], "O135": [-2.53, -2.66, -2.5], "O139": [-0.38, 4.2, -1.81], "Al148": [-2.07, 3.87, -1.48], "O124": [-2.86, -0.1, -3.74], "Al196": [-3.73, -1.57, -3.09], "Al239": [-4.65, 2.02, -1.11], "O166": [-5.37, -1.83, -2.58], "O112": [6.6, 0.39, -0.49]}}, "other_routes_in_r²SCAN": ["Its start relaxed to the end's bonds, or most of the way.", "Its start relaxed to the end's bonds, or most of the way."], "run_times": ["r²SCAN relaxation in our DFT code (242 atoms): 102 s on 16 vCPUs (AMD EPYC).", "r²SCAN single point with a search for lower states in our DFT code, 6 runs (241 to 243 atoms): 150 to 730 s each on 16 vCPUs (AMD EPYC, Intel Xeon, Intel Xeon 6975P-C).", "sketches of the reaction's routes from a model of springs: 6 s on 2 vCPUs (AMD EPYC).", "searches for saddles and their ends with a learned potential, and not DFT (243 atoms): 78 s on one shared H100.", "r²SCAN single point in our DFT code, 4 runs (243 atoms): 122 to 555 s each on 16 vCPUs (AMD EPYC, Intel Xeon).", "r²SCAN relaxation of a reaction's end in our DFT code, 14 runs (241 to 243 atoms): 167 to 1,349 s each on 16 vCPUs (AMD EPYC, AMD EPYC 9755, Intel Xeon, Intel Xeon 6975P-C).", "search of the reaction's routes with the learned potential PET-MAD (243 atoms): 980 s on 16 vCPUs (AMD EPYC).", "r²SCAN elastic band in our DFT code, 2 runs (243 atoms): 3,110 to 3,506 s each on 32 vCPUs (AMD EPYC, Intel Xeon).", "HSE06 relaxation in our DFT code (242 atoms): 231 s on 32 vCPUs (AMD EPYC).", "HSE06 single point with a search for lower states in our DFT code, 6 runs (241 to 243 atoms): 45 to 69 s each on one H100.", "HSE06 relaxation of a reaction's end in our DFT code, 2 runs (243 atoms): 548 to 877 s each on 32 vCPUs (AMD EPYC).", "HSE06 elastic band in our DFT code (243 atoms): 453 s on one H100.", "HSE06 relaxation of a reaction's end in our DFT code, 2 runs (241 to 242 atoms): 19 to 34 s each on one H100.", "HISS single point with a search for lower states in our DFT code, 5 runs (241 to 243 atoms): 62 to 93 s each on one H100.", "HISS single point with a search for lower states in our DFT code (242 atoms): 83 s on one H200.", "RPBE single point with a search for lower states in our DFT code, 6 runs (241 to 243 atoms): 170 to 1,249 s each on 16 vCPUs (AMD EPYC, Intel Xeon, Intel Xeon 6975P-C).", "r²SCAN+rVV10 single point with a search for lower states in our DFT code, 5 runs (242 to 243 atoms): 265 to 1,122 s each on 16 vCPUs (Intel Xeon).", "r²SCAN+rVV10 single point with a search for lower states in our DFT code (241 atoms): 16 s on one H100.", "LC-ωPBE single point with a search for lower states in our DFT code, 5 runs (241 to 243 atoms): 103 to 154 s each on one H100.", "LC-ωPBE single point with a search for lower states in our DFT code (242 atoms): 7,113 s on 32 vCPUs (Intel Xeon).", "r²SCAN displacements of hydrogen in our DFT code, 3 runs (243 atoms): 673 to 1,685 s each on 16 vCPUs (Intel Xeon)."]}